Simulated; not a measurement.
{"formula": "BaLa2S4", "space_group": "Pnma", "property": "surface energy and band edges", "of": {"face": "(1 0 2)", "termination": "BaS, with Ba at 0.14 Å beneath it as cut"}, "method": {"name": "r²SCAN+rVV10 on a slab, with HSE06 for the band edges that are marked so", "program": "dft", "known_error": "In our tests on ten faces, ionisation energies were on average 0.4 eV off in HSE06 and 0.8 in r²SCAN, and up to 1.1 and 1.7 too low (MgO), and seven faces' affinities 0.3 and 0.4 eV off on average, and up to 0.9 and 1.2; the surface energy is untested."}, "notes": ["The band edges are the crystal's own, and leave out the face's states in the gap.", "The cut breaks 11.5 Ba–S (3.20 to 3.38 Å) and 4.9 La–S (2.84 to 2.97 Å) bonds per nm², for the two new faces together.", "The slab is bare and stoichiometric. A learned potential (PET-OMat) chose its cut and starting positions, from which r²SCAN+rVV10 relaxed it, with its middle held. A reconstruction may have been missed.", "The remaining notes are on the crystal's structure and ground state.", "The gap in r²SCAN+rVV10 is typically 20 to 30% too narrow, by our tests."], "structure": {"cell": {"a": 11.976, "b": 4.318, "c": 14.998}, "sites": [["Ba", "4c", 0.236, 0.25, 0.1559], ["La", "4c", 0.3951, 0.25, 0.3995], ["La", "4c", 0.4379, 0.25, 0.8888], ["S", "4c", -0.0037, 0.25, 0.2815], ["S", "4c", 0.1503, 0.25, 0.5085], ["S", "4c", 0.2253, 0.25, 0.8116], ["S", "4c", 0.4406, 0.25, 0.5855]], "relaxed_in": "r²SCAN+rVV10", "starting_structure": "a calculated one from the Alexandria database", "slab": {"atoms": 84, "thickness_A": 19.1, "surface_cell": {"a": 4.32, "b": 28.26, "gamma": 90.0}}}, "values": {"surface_energy_J_per_m2": 0.84, "ionisation_energy_eV": 4.84, "electron_affinity_eV": 2.65, "ionisation_energy_hse06_eV": 5.15, "electron_affinity_hse06_eV": 2.42, "gap_at_face_eV": 1.93, "filled_surface_states_above_valence_top_eV": 0.27, "tensile_surface_stress_averaged_over_directions_N_per_m": 0.3, "outer_atoms_move_out_from_slab_middle_A": {"S": 0.08, "Ba": -0.24}}, "ground_state": {"method": "r²SCAN+rVV10", "program": "dft", "energy_above_hull_meV_per_atom": 0, "magnetic_order": "none"}, "run_times": {"this_property": ["The learned potential PET-OMat, first guess at the structure, which DFT may not use (28 atoms): 11 s on 4 vCPUs (AMD EPYC).", "The learned potential PET-OMat, screening and relaxations of candidate slabs, 4 runs: from 70 s (at most 128 atoms, 1 face) to 7.7 min (at most 128 atoms, 13 faces) on 16 vCPUs (AMD EPYC), summing to 14 min.", "r²SCAN+rVV10 relaxation in a fixed cell, 6 runs (cell with vacuum): from 22 s (28 atoms, 8 k-points, 5 steps) to 2.5 min (84 atoms, 4 k-points, 6 steps) on 16 vCPUs, summing to 6.8 min.", "r²SCAN+rVV10 single point, 5 runs (28 atoms): from 24 s (20 k-points) to 39 s (10 k-points, cell with vacuum) on 4 vCPUs, summing to 2.4 min.", "r²SCAN+rVV10 single point, 7 runs: from 14 s (28 atoms, 30 k-points) to 76 s (56 atoms, 10 k-points, cell with vacuum) on 16 vCPUs, summing to 3.9 min.", "r²SCAN+rVV10 single point with band energies, 3 runs (cell with vacuum): from 94 s to 7.5 min (both of those: 56 atoms, 10 k-points, bands at 21 k-points) on 16 vCPUs, summing to 11 min.", "r²SCAN+rVV10 single point with band energies (28 atoms, 12 k-points, bands at 1 k-point): 25 s on 4 vCPUs (Intel Xeon).", "HSE06 single point with band energies (28 atoms, 12 k-points, bands at 1 k-point): 31 s on 32 vCPUs (AMD EPYC).", "HSE06 single point, 3 runs (cell with vacuum): from 32 s (28 atoms, 3 k-points) to 2.0 min (56 atoms, 3 k-points) on 16 vCPUs (AMD EPYC), summing to 3.4 min.", "Together these used 11 vCPU-hours.", "These runs were for 3 cuts of its faces together."]}}